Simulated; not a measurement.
{"formula": "KInSiSe3", "space_group": "P-1", "property": "orbital make-up of the electronic states", "method": {"name": "r²SCAN+rVV10, with Löwdin's projections of the states", "program": "our DFT code", "known_error": "In our tests on 61 crystals, our DFT code and VASP agreed within 0.05 eV on a centre and 1 point on a share nine times in ten, but another choice of orbitals often changes a share by 10 to 60% of itself, and typically moves a centre by 0.1 eV, or by 0.3 for an early metal's d and 0.7 for a metal's p."}, "notes": ["Our DFT code projects the states on free atoms' orbitals, made orthogonal by Löwdin's method, and our own script averages over energy, so counts and shares are approximate.", "A shell's centre is the mean energy of the middle 80% of its filled states, over all its element's atoms, and its marks are the means around their 10% and 90% points. Its count includes its share of the bonds, so a formally empty shell has one too.", "Energies are from the valence-band top, and states are counted down to −17 eV. A shell may have gaps between its marks, so its centre is a mean and needn't be a level. Weight in a distant band can pull a mark far out, and the centre too.", "The shares of the highest filled and the lowest empty state are means over any states that are degenerate with them. Those within 0.3 eV can differ, since a flatter band nearby can outweigh that state.", "The rest of the states lies in shells that aren't named, such as most elements' outer s, or in no orbital, as between the atoms. Most metals' empty p shells aren't projected on, so their neighbours' counts and shares take in part of that weight.", "These states are calculated without spin–orbit coupling, which would split In 5p and Se 4p.", "The remaining notes are on the crystal's structure and ground state.", "The gap in r²SCAN+rVV10 is typically 20 to 30% too narrow, by our tests."], "structure": {"cell": {"a": 6.915, "b": 6.979, "c": 8.736, "alpha": 90.31, "beta": 69.08, "gamma": 64.25}, "sites": [["K", "2i", 0.1091, 0.0815, 0.1741], ["In", "2i", 0.2821, 0.3359, 0.5876], ["Si", "2i", 0.4436, 0.4613, 0.1816], ["Se", "2i", 0.2637, 0.7191, 0.4098], ["Se", "2i", 0.2278, 0.5352, 0.0177], ["Se", "2i", 0.4534, 0.8741, 0.7613]], "relaxed_in": "r²SCAN+rVV10", "starting_structure": "a calculated one from the Open Quantum Materials Database"}, "values": {"filled_shells": {"K 3p": {"electrons_per_atom": 6.0, "centre_eV": -14.29, "lower_mark_eV": -14.4, "upper_mark_eV": -14.1}, "In 5s": {"electrons_per_atom": 1.8, "centre_eV": -3.27, "lower_mark_eV": -5.6, "upper_mark_eV": -0.6}, "In 5p": {"electrons_per_atom": 1.1, "centre_eV": null, "lower_mark_eV": null, "upper_mark_eV": -0.8}, "Si 3p": {"electrons_per_atom": 2.3, "centre_eV": null, "lower_mark_eV": null, "upper_mark_eV": -3.1}, "Se 4p": {"electrons_per_atom": 4.6, "centre_eV": -2.97, "lower_mark_eV": -6.0, "upper_mark_eV": -1.3}}, "shares_within_0.3_eV_of_the_valence_band_top_percent": {"Se 4p": 53, "In 5s": 34, "In 5p": 9, "Si 3p": 1, "the rest": 3}, "shares_within_0.3_eV_of_the_conduction_band_bottom_percent": {"In 5p": 29, "Se 4p": 28, "Si 3p": 9, "In 5s": 2, "the rest": 33}, "shares_of_the_highest_filled_state_percent": {"Se 4p": 55, "In 5s": 35, "In 5p": 7, "the rest": 3}, "shares_of_the_lowest_empty_state_percent": {"Se 4p": 28, "In 5p": 28, "Si 3p": 10, "In 5s": 2, "the rest": 33}}, "ground_state": {"method": "r²SCAN+rVV10", "program": "our DFT code", "energy_above_hull_meV_per_atom": 90, "magnetic_order": "none"}, "notes_on_the_results": {"notes": ["Part of In 5p lies far down, among the s bands, which pull its lower mark down to −13.5 eV, and can pull its centre too, which comes out at −3.86 eV, so neither is given as a value.", "Part of Si 3p lies far down, among the s bands, which pull its lower mark down to −13.7 eV, and can pull its centre too, which comes out at −6.65 eV, so neither is given as a value.", "The highest energy at which K 3p holds most of the states is −14.22 eV, and the next band begins 0.30 eV above that."]}, "run_times": {"this_property": ["Our DFT code, r²SCAN+rVV10 single point with density of states (12 atoms, 60 k-points, 630-point k-mesh for the density of states): 73 s on 16 vCPUs (Intel Xeon)."]}}